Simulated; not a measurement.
{"formula": "SrRhIrSn2", "space_group": "P4/nmm", "property": "Bader charges", "method": {"name": "r²SCAN, with Bader's analysis of the density", "program": "our DFT code", "known_error": "In our tests on over 100 crystals, our DFT code's and VASP's mean charges of an element differed by 0.01 e in the median, and by about 0.3 e at most, in perchlorates, where our DFT code's match a calculation with all the electrons."}, "notes": ["Sites are numbered by element in the order of the structure's list, and are given only where an element's atoms differ by 0.05 e or more.", "A Bader charge is not an oxidation state: in a salt it's usually smaller, and in an alloy it also counts how the atoms share the space.", "Our own script averages the atoms' charges, and gives any maximum of the density on a bond between two like atoms of a non-metal or metalloid to those atoms.", "Electrons between the atoms, as in an electride, count as an atom's unless the density has a maximum there.", "The values leave out spin–orbit coupling."], "values": {"mean_charges_e": {"Sr": 1.43, "Rh": -0.78, "Ir": -1.49, "Sn": 0.42}, "charges_of_unlike_sites_e": {"Sn1": 0.53, "Sn2": 0.31}, "mean_basin_volumes_Å3": {"Sr": 18.6, "Rh": 22.8, "Ir": 28.0, "Sn": 20.9}}, "structure": {"origin_choice": 2, "cell": {"a": 4.554, "c": 10.733}, "sites": [["Sr", "2c", 0.25, 0.25, 0.2459], ["Rh", "2a", 0.75, 0.25, 0], ["Ir", "2c", 0.25, 0.25, 0.631], ["Sn", "2b", 0.75, 0.25, 0.5], ["Sn", "2c", 0.25, 0.25, 0.8762]], "relaxed_in": "r²SCAN", "starting_structure": "a calculated one from the Open Quantum Materials Database"}, "ground_state": {"method": "r²SCAN", "program": "our DFT code", "energy_above_hull_meV_per_atom": 0, "magnetic_order": "none"}, "run_times": {"this_property": ["Our DFT code, r²SCAN single point with Bader charges (10 atoms, 384 k-points): 29 s on 4 vCPUs (AMD EPYC)."]}}